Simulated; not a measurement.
{"material": "P6₃/mmc Ti(10-11) on Pm-3m ZrRh₃(100)", "family": "joints between two conductors", "design": {"substrate": "ZrRh3", "film": "Ti", "fit": 1}, "method": "One abrupt interface between two stoichiometric slabs in vacuum, at 0 K, with the film strained to the substrate. Indices are on the axes of each space group's standard setting. Each crystal was relaxed beforehand in r²SCAN+rVV10 in VASP. The learned potential PET-MAD ranked its faces and endings, and with D3 chose the arrangement, and but for magnetic metals and some other magnets set the film's thinning and inner displacements and each slab's far face, which DFT holds as they are. r²SCAN+rVV10 in our DFT code (PAW, 480 eV, dipole correction) relaxed up to 6 Å on each side of the interface, and the same atoms of each slab alone, for up to three pairs of endings. The values are those of the pair with the highest work of separation less the cost of its two cuts, which is the potential's less what the bare slabs gain in DFT.", "check_against_measurements": {"summary": "The works were compared with published values for 30 pairs. The 6 pairs of solid elements, whose values rest on estimated surface energies, were 0.27 J/m² off (root mean square), but the 24 of a metal on a carbide, nitride or boride, mostly measured as liquid drops and then raised by 28% (the median by which the solid metals' calculated surface energies exceed their liquids' measured surface tensions), were 1.3 J/m² too high on average, and their differences hardly beat predicting none (1.15 against 1.26 J/m²). The work functions of 41 faces, nearly all of elements, were 0.31 eV off, and 0.11 eV too low on average. Works between other compounds, and the distance, are unchecked. About a fifth of the library was added after this comparison: most of its magnets, ordered alloys and semimetals, every crystal of over 24 atoms, and those with Pr, Nd or a noble gas.", "properties": {"work of separation": {"bar": "missed, with an error in a change of 1.18 J/m², against a bar of 0.45 and 1.44 for predicting no change", "least_change_taken_as_resolved": "1.45 J/m²"}, "contact potential": {"bar": "missed, with an error in a change of 0.41 eV, against a bar of 0.30 and 0.82 for predicting no change", "least_change_taken_as_resolved": "0.45 eV"}}}, "warnings": ["Nothing tests how far the two crystals would react in time, or whether this interface could be grown. Other faces, endings or oxygen contents can give very different values."], "substrate": {"formula": "ZrRh3", "space_group": "Pm-3m", "lattice_lengths_A": [3.922, 3.922, 3.922], "face": "(100)", "cells_in_the_ending": 1, "outer_planes_before_relaxing": "Rh₂, ZrRh at 2.0 Å", "on_the_relaxed_bare_face": "each element's outermost atom lies at a depth of 0.0 Å for Rh and 1.8 Å for Zr", "bare_work_function_eV": 4.78}, "film": {"formula": "Ti", "space_group": "P6_3/mmc", "lattice_lengths_A": [2.93, 2.93, 4.638], "face": "(10-11)", "cells_in_the_ending": 1, "outer_planes_before_relaxing": "Ti, Ti at 0.4 Å, Ti at 2.2 Å, Ti at 2.6 Å", "note": "The lattice lengths are the unstrained crystal's, and the bare levels the strained film's.", "bare_work_function_eV": 4.1}, "fit": "3 cells of Ti(10-11) on 3 of ZrRh₃(100), with [2-1-1-3] along [011], in 46.1 Å² and 72 atoms; the film is strained by +2.5% and −3.1% in the plane and +0.3% along its normal", "values": {"work_of_separation_J_per_m2": 6.23, "shortest_distance_across_A": 2.38, "contact_potential_eV": -0.69}, "standard_errors": {}, "definitions": {"work_of_separation_J_per_m2": "The energy to part the interface into two relaxed slabs, with the film still strained.", "shortest_distance_across_A": "The shortest distance between an atom of the substrate and one of the film.", "contact_potential_eV": "The film's work function less the substrate's, on the bare faces that join."}, "search": ["the learned potential PET-MAD, with D3's dispersion, relaxed 32 placings of 2 pairs of endings, and has a work of separation of 6.74 J/m² for this one", "ZrRh₃ ends, before relaxing and in one cell of its face, in Rh₂, ZrRh at 2.0 Å", "Ti ends, before relaxing and in one cell of its face, in Ti, Ti at 0.4 Å, Ti at 2.2 Å, Ti at 2.6 Å"], "other_endings": [], "bonding": "shortest distance across 2.38 Å (Ti–Rh, the film's atom first); contacts within 1.17 times their covalent radii and 0.7 Å of both atoms' shortest: Ti–Rh 45.5 per nm² at 2.38–3.06 Å", "structure": {"cell_A": [[3.922, 3.922, 0.0], [-7.844, 3.922, 0.0], [0.0, 0.0, 35.84]], "symbols": "Zr Rh Rh Rh Zr Rh Rh Rh Zr Rh Rh Rh Zr Rh Rh Rh Zr Rh Rh Rh Zr Rh Rh Rh Zr Rh Rh Rh Zr Rh Rh Rh Zr Rh Rh Rh Ti Ti Ti Ti Ti Ti Ti Ti Ti Ti Ti Ti Ti Ti Ti Ti Ti Ti Ti Ti Ti Ti Ti Ti Ti Ti Ti Ti Ti Ti Ti Ti Ti Ti Ti Ti", "substrate_atoms": 36, "positions_from_the_learned_potential_A": [[-3.92, 3.92, 6.63], [-1.96, 5.88, 6.56], [-3.92, 5.88, 8.47], [-1.96, 3.92, 8.47], [-3.92, 3.92, 10.46], [-1.96, 5.88, 10.44], [-3.91, 5.89, 12.39], [-1.97, 3.92, 12.39], [-3.92, 3.94, 14.31], [-1.96, 5.88, 14.4], [-3.88, 5.96, 16.47], [-2.06, 3.83, 16.39], [-3.92, 7.84, 6.63], [-5.88, 5.88, 6.56], [-0.0, 1.96, 8.47], [-5.88, 3.92, 8.47], [3.92, 3.92, 10.46], [1.96, 1.96, 10.44], [-0.0, 1.96, 12.4], [-5.87, 3.92, 12.39], [-3.9, 7.82, 14.31], [-5.86, 5.9, 14.36], [-0.01, 1.95, 16.23], [-5.77, 4.02, 16.36], [0.0, 3.92, 6.63], [-1.96, 1.96, 6.56], [-0.0, 5.88, 8.47], [1.96, 3.92, 8.47], [-0.0, 3.92, 10.46], [-1.96, 1.96, 10.44], [-0.01, 5.88, 12.39], [1.96, 3.92, 12.39], [-0.03, 3.93, 14.3], [-1.98, 1.95, 14.35], [-0.01, 5.82, 16.39], [1.96, 3.91, 16.38], [-4.65, 3.56, 29.28], [-3.51, 7.63, 28.9], [-4.31, 5.39, 27.24], [-5.79, 2.98, 26.81], [-3.91, 7.34, 24.97], [-5.4, 4.9, 24.61], [-2.2, 6.65, 22.74], [2.84, 2.88, 22.38], [-5.74, 4.49, 20.44], [-3.46, 6.1, 20.17], [2.17, 2.38, 18.35], [0.28, 0.28, 17.95], [1.88, 2.25, 29.28], [-0.9, 2.4, 28.9], [2.23, 4.08, 27.24], [0.74, 1.67, 26.81], [-1.29, 2.11, 24.97], [1.13, 3.59, 24.61], [0.41, 1.42, 22.74], [-2.4, 1.61, 22.41], [0.88, 3.46, 20.54], [-0.6, 1.06, 20.31], [-2.36, 1.56, 18.3], [-0.32, 3.49, 18.04], [0.58, 4.86, 29.28], [-2.21, 5.02, 28.9], [-3.0, 2.77, 27.24], [-0.56, 4.29, 26.81], [-2.6, 4.73, 24.97], [-4.09, 2.28, 24.61], [-0.9, 4.04, 22.74], [-3.73, 4.2, 22.4], [-0.47, 5.96, 20.49], [-2.04, 3.6, 20.24], [-3.95, 4.0, 18.16], [-1.83, 5.87, 17.98]], "relaxed_positions_A": [[-3.92, 3.92, 6.63], [-1.96, 5.88, 6.56], [-3.92, 5.88, 8.47], [-1.96, 3.92, 8.47], [-3.92, 3.92, 10.46], [-1.96, 5.88, 10.44], [-3.91, 5.89, 12.39], [-1.97, 3.92, 12.4], [-3.9, 3.94, 14.31], [-1.96, 5.88, 14.41], [-3.91, 5.94, 16.52], [-2.04, 3.79, 16.45], [-3.92, 7.84, 6.63], [-5.88, 5.88, 6.56], [-0.0, 1.96, 8.47], [-5.88, 3.92, 8.47], [3.92, 3.92, 10.46], [1.96, 1.96, 10.44], [0.01, 1.96, 12.41], [-5.87, 3.92, 12.41], [-3.9, 7.82, 14.31], [-5.85, 5.91, 14.36], [0.01, 1.95, 16.25], [-5.78, 4.0, 16.37], [0.0, 3.92, 6.63], [-1.96, 1.96, 6.56], [-0.0, 5.88, 8.47], [1.96, 3.92, 8.47], [-0.0, 3.92, 10.46], [-1.96, 1.96, 10.44], [-0.01, 5.88, 12.4], [1.96, 3.92, 12.39], [-0.02, 3.93, 14.3], [-1.97, 1.94, 14.34], [0.01, 5.83, 16.4], [1.98, 3.92, 16.41], [-4.7, 3.58, 29.4], [-3.56, 7.65, 29.02], [-4.36, 5.41, 27.36], [-5.84, 3.0, 26.93], [-3.96, 7.36, 25.09], [-5.45, 4.92, 24.72], [-2.25, 6.67, 22.86], [2.79, 2.9, 22.48], [-5.78, 4.55, 20.56], [-3.47, 6.13, 20.25], [2.22, 2.48, 18.42], [0.35, 0.36, 18.0], [1.83, 2.27, 29.4], [-0.95, 2.43, 29.02], [2.18, 4.1, 27.36], [0.69, 1.69, 26.93], [-1.34, 2.14, 25.09], [1.09, 3.61, 24.72], [0.36, 1.44, 22.86], [-2.45, 1.62, 22.52], [0.81, 3.46, 20.65], [-0.67, 1.05, 20.37], [-2.46, 1.5, 18.33], [-0.36, 3.34, 18.15], [0.53, 4.89, 29.4], [-2.26, 5.04, 29.02], [-3.05, 2.79, 27.36], [-0.61, 4.31, 26.93], [-2.65, 4.75, 25.09], [-4.14, 2.3, 24.72], [-0.95, 4.06, 22.86], [-3.77, 4.22, 22.5], [-0.53, 5.96, 20.61], [-2.11, 3.57, 20.31], [-4.05, 4.02, 18.25], [-1.85, 5.79, 17.91]], "largest_force_eV_per_A": 0.064}, "run_times": ["structure search with the learned potential PET-MAD and D3 (72 atoms): 143 s on 16 vCPUs (AMD EPYC).", "r²SCAN+rVV10 relaxation of a slab in our DFT code, 3 runs (36 to 72 atoms): 41 to 457 s each on 16 vCPUs (AMD EPYC, Intel Xeon).", "r²SCAN+rVV10 single point of a slab in our DFT code, 3 runs (36 to 72 atoms): 35 to 390 s each on 16 vCPUs (AMD EPYC, Intel Xeon)."]}